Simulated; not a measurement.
{"formula": "La4Pd3Sb8", "space_group": "P-4m2", "property": "relaxed structure and formation energy", "method": {"name": "r²SCAN+rVV10", "program": "dft"}, "notes": ["A learned potential took the relaxation's first steps, and DFT finished it. No distortion of lower symmetry was looked for, except any that an order of spins or orbitals brings, so the crystal may be unstable against one.", "The values with spin–orbit coupling rest on a further run, with no atom moved. All the others leave it out.", "The hull is built from a list of measured and predicted phases of these elements, in the same method. Most of those were relaxed by a learned potential and then loosely by DFT, which in a few left the potential's cell as it was.", "In our tests the cohesive energies of 22 transition metals missed by 0.4 eV per atom on average, and a compound carries its elements' errors in proportion.", "The states at the Fermi level are averaged over about 0.1 eV.", "A label such as La1 counts that element's sites, in the structure's order.", "The formation energy is relative to double hcp La, fcc Pd (ferromagnetic in r²SCAN+rVV10, unlike the real metal; the moments lower that metal by about 10 meV per Pd atom) and rhombohedral Sb.", "Our list of phases has no other structure of this formula, so none was compared."], "values": {"formation_energy_eV_per_atom": -0.988, "energy_above_hull_meV_per_atom": 24, "cohesive_energy_eV_per_atom": 4.5, "band_gap_eV": 0.0, "states_at_fermi_level_per_eV_per_atom": 0.63, "unenhanced_sommerfeld_coefficient_mJ_per_K2_per_mol_of_atoms": 1.5, "density_g_per_cm3": 7.6, "volume_Å3_per_atom": 26.92, "magnetic_order": "none", "formation_energy_with_spin_orbit_eV_per_atom": -0.99, "band_gap_with_spin_orbit_eV": 0.0, "states_at_fermi_level_with_spin_orbit_per_eV_per_atom": 0.64, "dimensions_of_bonding": 3, "is_polar": false, "nearest_neighbours_Å": {"Pd–Sb": 2.61, "Sb–Sb": 3.17, "La–Pd": 3.26, "La–Sb": 3.34}, "neighbours": {"La1": "8 Sb (4 at 3.35, 2 at 3.38 and 2 at 3.39 Å) and 4 Pd at 3.39 Å [distorted cuboctahedron; 1 more Sb at 4.00 Å]", "La2": "2 Pd at 3.26 Å and 9 Sb at 3.34 to 3.70 Å", "Pd1 and Pd2": "4 Sb at 2.68 Å, 4 Pd at 3.17 Å and 4 La at 3.39 Å", "Pd3": "4 Sb at 2.61 Å and 4 La at 3.26 Å", "Sb1 and Sb2": "4 Sb at 3.17 Å and 4 La at 3.38 to 3.42 Å", "Sb3": "2 Pd at 2.61 Å (119° apart) and 5 La (4 at 3.34 and 1 at 3.70 Å)", "Sb4": "4 Pd at 2.68 Å and 4 La at 3.35 Å [1 more La at 4.00 Å]"}, "lowest_mixture_of_other_formulas": [{"formula": "LaPdSb3", "space_group": "Pbcm", "share_of_atoms": 0.556, "formation_energy_eV_per_atom": -0.83, "structure_is_from": "the Materials Project"}, {"formula": "LaSb", "space_group": "Fm-3m", "share_of_atoms": 0.222, "formation_energy_eV_per_atom": -1.52, "structure_is_from": "the Materials Project"}, {"formula": "LaPd2Sb2", "space_group": "P4/nmm", "share_of_atoms": 0.222, "formation_energy_eV_per_atom": -0.96, "structure_is_from": "the Materials Project"}], "energy_above_that_mixture_meV_per_atom": 24}, "structure": {"cell": {"a": 4.488, "c": 20.042}, "sites": [["La", "2g", 0, 0.5, 0.1267], ["La", "2g", 0, 0.5, 0.6181], ["Pd", "1a", 0, 0, 0], ["Pd", "1b", 0.5, 0.5, 0], ["Pd", "1c", 0.5, 0.5, 0.5], ["Sb", "2e", 0, 0, 0.2528], ["Sb", "2f", 0.5, 0.5, 0.2535], ["Sb", "2g", 0, 0.5, 0.4335], ["Sb", "2g", 0, 0.5, 0.9271]], "relaxed_in": "r²SCAN+rVV10", "before_relaxation": {"source": "a calculated one from the Alexandria database", "space_group": "P-4m2", "cell": {"a": 4.536, "c": 19.933}, "sites": [["La", "2g", 0, 0.5, 0.126], ["La", "2g", 0, 0.5, 0.6175], ["Pd", "1a", 0, 0, 0], ["Pd", "1b", 0.5, 0.5, 0], ["Pd", "1c", 0.5, 0.5, 0.5], ["Sb", "2e", 0, 0, 0.2531], ["Sb", "2f", 0.5, 0.5, 0.2534], ["Sb", "2g", 0, 0.5, 0.4314], ["Sb", "2g", 0, 0.5, 0.9252]]}}, "notes_on_the_results": {"notes": ["The relaxed crystal is itself among the listed phases, one from Alexandria.", "No lower state came from starting with parallel or opposed spins."], "on_the_method": {"known_error": "On compounds with a large volume per atom in our tests, it missed measured formation enthalpies by 0.06 eV per atom and volumes by 1.7% on average. Its competing phases and elements may have used any of our builds. Put on one zero, their energies agreed within 0.13 meV per atom in nine of ten, but about one magnetic run in fifty ended in another state."}}, "run_times": {"relaxation_and_ground_state": ["The learned potential PET-MAD, first guess at the structure, which DFT may not use (15 atoms): 12 s on 4 vCPUs (AMD EPYC).", "r²SCAN+rVV10 single point, 4 runs (15 atoms): from 21 s (98 k-points, light settings) to 34 s (32 k-points, spin-polarised) on 4 vCPUs (AMD EPYC), summing to 1.8 min.", "r²SCAN+rVV10 single point, 9 runs: from 9 s (15 atoms, 98 k-points, spin-polarised, light settings) to 46 s (30 atoms, 64 k-points, spin-polarised, light settings) on 16 vCPUs (AMD EPYC), summing to 3.2 min.", "r²SCAN+rVV10 relaxation (15 atoms, 98 k-points, 5 steps): 32 s on 16 vCPUs (AMD EPYC).", "r²SCAN+rVV10 single point with band energies (15 atoms, 128 k-points, bands at 70 k-points): 26 s on 16 vCPUs (AMD EPYC).", "r²SCAN+rVV10 single point with density of states (15 atoms, 50 k-points, 400-point k-mesh for the density of states): 18 s on 16 vCPUs (AMD EPYC).", "r²SCAN+rVV10+SOC single point with density of states (15 atoms, 50 k-points, 400-point k-mesh for the density of states): 61 s on 16 vCPUs (AMD EPYC).", "Together these used 96 vCPU-minutes."]}}